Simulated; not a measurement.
{"formula": "Sr3W2O9", "space_group": "C2/c", "property": "Seebeck coefficient against doping and temperature", "of": {"carriers": "electrons"}, "method": {"name": "Boltzmann equation at a constant relaxation time, on r²SCAN's bands with spin–orbit coupling", "program": "The DFT code and BoltzTraP2 26.3.1", "known_error": "In our only tests with gaps over 1 eV in r²SCAN, on three oxides and TiCoSb, whose gaps reach 2.2 eV, it fell short of all 14 measured coefficients, typically by a third. Our checks add no k-points between the lines that a note describes, so a value can occasionally be off by several times what they show, above all where many bands cross near an edge, as in a supercell."}, "notes": ["Each mass is that of one parabolic band with as many electrons and the same conductivity or Seebeck coefficient.", "The values without an axis are for grains of all orientations side by side. In so low a symmetry the axes are the conductivity's principal ones, which are found anew at each doping and temperature.", "While one sign of carrier conducts, the coefficient depends on how the relaxation time changes with energy, and not on its length. The second set of values has scattering in proportion to the density of states, which in doped crystals missed measurements by more, nearly always falling short, and sometimes had the wrong sign.", "Doping only moves the Fermi level in the static crystal's bands, which is crude at 10²¹ per cm³. Phonon drag and polarons are left out, and whether the crystal can be so doped or so heated isn't calculated.", "The remaining notes are on the crystal's structure and ground state.", "The measured crystal that matches it was made under high pressure, and may be only metastable at normal pressure.", "In a wide-gap oxide of Ti, V, Nb, Ta, Mo or W, the gap in r²SCAN is typically 0 to 15% below the measured edge of absorption, by our tests."], "caution": "Some of these results are doubtful; see the notes after them.", "values": {"net_doping_per_cm3": [1e+18, 1e+19, 1e+20, 1e+21], "seebeck_coefficient_microvolt_per_K": {"300 K": [-533, -336, -157, -54], "600 K": [-643, -446, -256, -115], "900 K": [-719, -522, -328, -162]}, "seebeck_coefficient_with_scattering_by_density_of_states_microvolt_per_K": {"300 K": [-475, -278, -100, 1], "600 K": [-566, -368, -176, -27], "900 K": [-629, -431, -236, -69]}, "seebeck_coefficient_by_axis_microvolt_per_K": {"best conducting": {"300 K": [-541, -345, -168, -68], "600 K": [-663, -465, -276, -130], "900 K": [-736, -538, -344, -171]}, "second": {"300 K": [-536, -340, -159, -42], "600 K": [-639, -442, -251, -104], "900 K": [-716, -518, -324, -162]}, "third": {"300 K": [-508, -311, -122, -4], "600 K": [-587, -389, -195, -44], "900 K": [-647, -449, -254, -86]}}, "conductivity_over_relaxation_time_1e18_per_ohm_m_s": {"300 K": [0.019, 0.18, 1.7, 11], "600 K": [0.014, 0.14, 1.3, 9.6], "900 K": [0.011, 0.11, 1.0, 8.4]}, "conductivity_over_relaxation_time_by_axis_1e18_per_ohm_m_s": {"best conducting": {"300 K": [0.024, 0.24, 2.3, 18], "600 K": [0.02, 0.2, 2.0, 17], "900 K": [0.017, 0.17, 1.7, 15]}, "second": {"300 K": [0.021, 0.21, 1.9, 12], "600 K": [0.016, 0.16, 1.5, 10], "900 K": [0.012, 0.12, 1.1, 8.9]}, "third": {"300 K": [0.011, 0.11, 0.89, 2.2], "600 K": [0.006, 0.059, 0.52, 2.0], "900 K": [0.0034, 0.034, 0.31, 1.6]}}, "fermi_level_above_the_conduction_band_bottom_eV": {"300 K": [-0.1, -0.04, 0.04, 0.19], "600 K": [-0.26, -0.14, -0.01, 0.16], "900 K": [-0.46, -0.28, -0.09, 0.12]}, "conductivity_mass_in_electron_masses": {"300 K": [1.5, 1.5, 1.7, 2.6], "600 K": [2.0, 2.0, 2.1, 2.9], "900 K": [2.6, 2.6, 2.7, 3.3]}, "seebeck_mass_in_electron_masses": {"300 K": [1.4, 1.4, 1.4, 1.8], "600 K": [1.6, 1.6, 1.7, 2.1], "900 K": [1.9, 1.9, 2.0, 2.3]}, "highest_power_factor_over_relaxation_time_1e10_W_per_m_K2_s": {"300 K": 4.2, "600 K": 13, "900 K": 22}, "doping_at_that_power_factor_per_cm3": {"300 K": 1e+20, "600 K": 1e+21, "900 K": 1e+21}, "seebeck_coefficient_at_that_power_factor_microvolt_per_K": {"300 K": -139, "600 K": -115, "900 K": -162}, "gap_of_these_bands_eV": 3.24}, "structure": {"cell": {"a": 9.666, "b": 5.585, "c": 13.778, "beta": 103.15}, "sites": [["Sr", "4e", 0, 0.2405, 0.25], ["Sr", "8f", 0.1036, 0.2517, 0.5629], ["W", "8f", 0.1988, 0.259, 0.844], ["O", "4e", 0, 0.7472, 0.25], ["O", "8f", 0.1163, 0.2061, 0.0906], ["O", "8f", 0.1202, 0.4829, 0.9124], ["O", "8f", 0.158, 0.0075, 0.4061], ["O", "8f", 0.2441, 0.4295, 0.2614]], "relaxed_in": "r²SCAN", "starting_structure": "a measured one from the Crystallography Open Database"}, "ground_state": {"method": "r²SCAN", "program": "dft", "energy_above_hull_meV_per_atom": 17, "magnetic_order": "none"}, "notes_on_the_results": {"notes": ["The bands have a gap of 3.24 eV, against a gap of 3.31 eV without spin–orbit coupling.", "The sums count the calculated bands' states within 1.2 eV of the band edges, with BoltzTraP2's limit on the Fermi function's argument (fd._FD_XMAX) set to 60. For the second set, our script finds the mean squared velocity at each energy in bins of 0.005 meV, on up to eight randomly shifted k-meshes.", "BoltzTraP2 interpolated the bands from 641 k-points that symmetry leaves distinct, and misses further points near the edges by about 1 meV. The crystal's lattice planes lie up to 13.4 Å apart, so each k-point near a band edge was put on a line of 16 across the zone, at right angles to those planes. As a check, the sums were repeated with lines of half as many, and with a Fourier series that is smoother from one line to the next, each time with other random shifts. That changes the given tables of Seebeck coefficients and conductivities by 3% or less, with a coefficient's size taken as at least 86 μV/K and at most 500.", "The highest power factor is sought among the dopings of 10¹⁷ to 10²¹ per cm³ that give the coefficient the carriers' own sign, and leave the Fermi level within 0.5 eV of the gap. At 600 and 900 K it is still rising at one of those limits."]}, "run_times": {"this_property": ["r²SCAN+SOC single point with band energies, 5 runs (28 atoms, 30 k-points): from 48 s (bands at 40 k-points) to 6.0 min (bands at 174 k-points) on 16 vCPUs, summing to 16 min.", "BoltzTraP2, band interpolation and Boltzmann transport, 3 runs (28 atoms, 25 bands): from 25 s (325 irreducible k-points) to 43 s (641 irreducible k-points) on 4 vCPUs (AMD EPYC), summing to 1.8 min.", "Together these used 4.3 vCPU-hours."]}}